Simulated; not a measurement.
{"formula": "RbPuF5", "space_group": "C2/c", "property": "band gap", "method": {"name": "HSE06, without phonons or spin–orbit coupling", "program": "dft", "known_error": "We have no test on such magnets, and in our tests on four magnetic dioxides of actinides HSE06 missed the measured gap by 0.3 eV on average."}, "notes": ["Spin–orbit coupling, which is left out, splits a partly filled f shell, and may change this gap markedly.", "Coordinates of k are in the reciprocal axes of the conventional cell.", "The remaining notes are on the crystal's structure and ground state.", "A partly filled 5f shell has several states in r²SCAN, and a calculation can end in one that is up to 0.1 eV per atom above the lowest, with another gap and another ranking of the magnetic orders.", "r²SCAN puts the filled 5f levels of plutonium too high and the empty ones too low, so the real gap may be much wider than r²SCAN's, as it was by 1.5 to 2 eV in our tests of three dioxides.", "r²SCAN can choose the wrong magnetic order, or give one to a crystal that really has none."], "caution": "The crystal's structure or ground state is in some doubt; see the notes after the results.", "structure": {"cell": {"a": 10.508, "b": 7.776, "c": 8.943, "beta": 112.82}, "sites": [["Rb", "4e", 0, 0.4722, 0.25], ["Pu", "4a", 0, 0, 0], ["F", "4e", 0, 0.0563, 0.25], ["F", "8f", 0.0022, 0.2726, 0.9778], ["F", "8f", 0.2164, -0.004, 0.6098]], "relaxed_in": "r²SCAN", "starting_structure": "a calculated one from the Alexandria database"}, "values": {"band_gap_eV": 3.76, "gap_type": "direct", "valence_top_at": "zone-boundary point k = (0.5, 0.5, 0)", "conduction_bottom_at": "zone-boundary point k = (0.5, 0.5, 0)", "least_direct_gap_eV": 3.76, "band_gap_with_spin_orbit_eV": null}, "ground_state": {"method": "r²SCAN", "program": "dft", "energy_above_hull_meV_per_atom": 97, "band_gap_eV": 1.31, "band_gap_with_spin_orbit_eV": 1.17, "magnetic_order": "ferromagnetic", "kind_of_order_is_decided_in_this_method": false}, "notes_on_the_results": {"notes": ["Both edges belong to the majority spin.", "The conduction bands are as low at Γ, to within 0.01 eV.", "HSE06 with spin–orbit coupling isn't set up here for magnets. The change that the coupling makes in r²SCAN would leave a gap of 3.62 eV, but what it does to this partly filled shell there needn't hold in HSE06.", "The remaining notes are on the crystal's structure and ground state.", "The ground state's moments on plutonium are the spins alone, without the orbital moments that spin–orbit coupling brings. The real moments on plutonium, and their order, may be quite different, or they may vanish.", "The magnetic order is undecided, since the lowest states are too close to rank with confidence.", "The gap depends on the order: in r²SCAN and on the same k-points, another state, with opposed spins and no net moment, has a gap that is 0.07 eV wider."]}, "run_times": {"this_property": ["HSE06 single point with band energies, 2 runs (14 atoms, 30 k-points, bands at 4 k-points, spin-polarised): 8.2 to 13 min each on 16 vCPUs.", "PBEsol+U single point, 2 runs (14 atoms, 9 k-points, spin-polarised): 13 to 19 s each on 4 vCPUs (AMD EPYC).", "PBEsol+U search for the lowest filling of the orbitals (14 atoms, 9 k-points, spin-polarised, light settings): 54 s on 4 vCPUs (AMD EPYC).", "Together these used 5.7 vCPU-hours."]}}